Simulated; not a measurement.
{"formula": "Li4CrU3S8", "space_group": "C2/m", "property": "Bader charges", "method": {"name": "r²SCAN, with Bader's analysis of the density", "program": "our DFT code", "known_error": "In our tests on over 100 crystals, our DFT code's and VASP's mean charges of an element differed by 0.01 e in the median, and by about 0.3 e at most, in perchlorates, where our DFT code's match a calculation with all the electrons."}, "notes": ["A Bader charge is not an oxidation state: in a salt it's usually smaller, and in an alloy it also counts how the atoms share the space.", "Our own script averages the atoms' charges, and gives any maximum of the density on a bond between two like atoms of a non-metal or metalloid to those atoms.", "Electrons between the atoms, as in an electride, count as an atom's unless the density has a maximum there.", "The values leave out spin–orbit coupling.", "The remaining notes are on the crystal's structure and ground state.", "A partly filled 5f shell has several states in r²SCAN, and a calculation can end in one that is up to 0.1 eV per atom above the lowest, with another gap and another ranking of the magnetic orders. An order of the 5f electrons can distort a crystal far more here than it really does: in our tests it strained a cubic one by 3.5%.", "The ground state's moments on uranium are the spins alone, without the orbital moments that spin–orbit coupling brings. The real moments on uranium, and their order, may be quite different, or they may vanish.", "r²SCAN puts the filled 5f levels of uranium too high and the empty ones too low, which can close a gap, and then makes its magnetic order unreliable.", "Without a U, r²SCAN can turn an insulating sulfide or selenide with moments into a metal, as r²SCAN did GaV₄S₈ in our tests, though most such metals had no gap in HSE06 either.", "r²SCAN can give a metal moments that are too large, or that the real one lacks, and can choose the wrong order."], "caution": "The crystal's structure or ground state is in some doubt; see the notes after the results.", "structure": {"cell": {"a": 13.277, "b": 7.714, "c": 7.605, "beta": 123.52}, "sites": [["Li", "2a", 0, 0, 0], ["Li", "2b", 0, 0.5, 0], ["Li", "4f", 0.25, 0.25, 0.5], ["Cr", "2c", 0, 0, 0.5], ["U", "2d", 0, 0.5, 0.5], ["U", "4e", 0.25, 0.25, 0], ["S", "4i", 0.2498, 0, 0.2581], ["S", "4i", 0.266, 0, 0.7626], ["S", "8j", 0, 0.2298, 0.2625]], "relaxed_in": "r²SCAN", "starting_structure": "a calculated one from the Alexandria database"}, "values": {"mean_charges_e": {"Li": 0.91, "Cr": 1.21, "U": 1.95, "S": -1.34}, "mean_basin_volumes_Å3": {"Li": 3.9, "Cr": 12.6, "U": 20.1, "S": 29.5}}, "ground_state": {"method": "r²SCAN", "program": "our DFT code", "energy_above_hull_meV_per_atom": 50, "magnetic_order": "ferromagnetic", "kind_of_order_is_decided_in_this_method": false}, "notes_on_the_results": {"notes": ["The remaining notes are on the crystal's structure and ground state.", "The crystal's relaxation began in space group R-3m with 16 atoms in the primitive cell, and didn't keep that symmetry.", "The magnetic order is undecided, since the lowest states are too close to rank with confidence."]}, "run_times": {"this_property": ["Our DFT code, r²SCAN single point with Bader charges (16 atoms, 700 k-points, spin-polarised): 8.5 min on 32 vCPUs (Intel Xeon)."]}}